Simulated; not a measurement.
{"formula": "GeSb2Te4", "space_group": "R3m", "property": "point defect", "of": {"defect": "interstitial Te"}, "method": {"name": "r²SCAN+rVV10 supercell at one k-point, searched from several starting structures in PBEsol, corrected for its size, and set against HSE06's band edges", "program": "VASP 6.6.1, with our DFT code for the band edges and the permittivity, and pydefect 0.10.1 for the correction", "known_error": "This sort of defect wasn't checked systematically, but donors' levels deeper than 0.1 eV were 0.4 eV from measured ones on average, and anion vacancies' 0.6 eV; formation energies were 0.5 eV off for Schottky and Frenkel pairs, nearly all in halides, and a like calculation of neutral oxygen vacancies was 0.8 eV off."}, "notes": ["The remaining notes are on the crystal's structure and ground state.", "Without spin–orbit coupling, a narrow gap in r²SCAN+rVV10 of a compound of Sb, Te, Hg or Tl can be too wide as well as too narrow.", "With spin–orbit coupling a gap in r²SCAN+rVV10 is usually too narrow, so it needn't be nearer the real one than the gap without."], "caution": "Some of these results are doubtful; see the notes after them.", "structure": {"cell": {"a": 4.223, "c": 42.779}, "sites": [["Ge", "3a", 0, 0, 0], ["Sb", "3a", 0, 0, 0.2422], ["Sb", "3a", 0, 0, 0.4816], ["Te", "3a", 0, 0, 0.1081], ["Te", "3a", 0, 0, 0.3663], ["Te", "3a", 0, 0, 0.6164], ["Te", "3a", 0, 0, 0.8624]], "relaxed_in": "r²SCAN+rVV10", "starting_structure": "a calculated one from the Materials Project"}, "values": {"host_band_gap_eV": 0.4, "stable_charges": [0, -2], "further_charges_may_be_stable": true, "transition_levels": [{"charges": "0/-2", "above_valence_band_eV": 0.04, "below_conduction_band_eV": 0.36}], "formation_energy_with_fermi_level_at_valence_band_top_eV": {"+2": 1.79, "+1": 1.7, "0": 1.61, "-2": 1.68}, "formation_energy_with_fermi_level_in_mid_gap_eV": 1.28, "growth_for_these_energies": {"favours_the_defect": "most", "chemical_potentials_from_elements_at_0_K_eV": {"Te": -0.14}, "in_equilibrium_with": ["the phases into which the crystal would decompose, in its place", "elemental Ge", "solid GeSbTe₃ (structure by analogy)", "solid GeSb₆Te₁₀ (structure by analogy)"]}}, "ground_state": {"method": "r²SCAN+rVV10", "program": "our DFT code", "energy_above_hull_meV_per_atom": 17, "magnetic_order": "none"}, "notes_on_the_results": {"notes": ["Charges from +4 to −2 were calculated, in a supercell of 49 atoms whose images lie 11.2 Å apart. There, at one mean-value k-point, away from Γ, VASP relaxed 21 defect structures with PBEsol, and then, with r²SCAN+rVV10, the best at each charge that the defect held. A relaxation stops, often at its first step in the second functional, once it is predicted to gain under 4 meV more in the first or 8 meV in the second, and that gain is counted. One that runs out of steps may have up to 50 meV left. The size correction (after Kumagai and Oba) uses a static permittivity of 23 to 141 by axis, from our DFT code's perturbation theory with r²SCAN. That functional gives this crystal a direct gap of only 0.33 eV, so the permittivity is a rough one, from a coarse k-mesh that avoids the points of high symmetry.", "Aligned by the mean electrostatic potential, HSE06's valence-band top lies 0.06 eV below r²SCAN+rVV10's, and its conduction-band bottom 0.08 eV above r²SCAN+rVV10's, whose gap is 0.26 eV with the supercell's settings. Spin–orbit coupling is left out, and may narrow that gap by up to a few tenths of an eV. Unless it is said below, a deep level stays put while those edges move, so its depth changes by that edge's shift.", "The level (0/−2) takes more than one electron at once, but there the charge −1 lies 0.03 eV higher by a hydrogen-like estimate, so near that a negative U isn't shown. No positive state was found to be stable in the gap (though the crossing (+1/0) lies only 0.09 eV inside the valence band).", "At a charge of −2, it has 6 Te at 2.98 to 3.14 Å. At a charge of 0, it has 6 Te at 2.92 to 3.17 Å.", "These energies put the crystal 17 meV per atom above its competing phases of other formulas, which is within the functional's error, so it is taken as level with them, which narrows the chemical potentials' range or fixes them. From its element at 0 K, whatever else that would form, it costs 0.14 eV less.", "At a charge of +2 and +1, where it isn't stable, the last carriers may be the band's own, which only so small a cell holds near the defect. Only its likeliest places were calculated, so a lower one may have been missed. Only the nearest neighbours are listed, so longer bonds may be left out.", "The remaining notes are on the crystal's structure and ground state.", "The crystal's relaxation moved far from the starting structure.", "Another structure of this formula, one from Alexandria in space group R-3m, lies 9 meV per atom below the crystal."]}, "run_times": {"this_property": ["Our DFT code, r²SCAN single point, 2 runs (7 atoms): 5 s (49 k-points) and 11 s (196 k-points) on 4 vCPUs (AMD EPYC).", "Our DFT code, r²SCAN single point with band energies, 7 runs (7 atoms): from 9 s (100 k-points, bands at 4 k-points) to 18 s (121 k-points, bands at 88 k-points) on 4 vCPUs (AMD EPYC), summing to 84 s.", "Our DFT code, HSE06 single point with band energies, 2 runs (7 atoms, 100 k-points): 30 min (bands at 3 k-points) and 34 min (bands at 5 k-points) on 16 vCPUs (AMD EPYC).", "Our DFT code, r²SCAN DFPT permittivity and Born charges with their ground state (7 atoms, 49 k-points): 7.0 min on 4 vCPUs (AMD EPYC).", "Our DFT code, r²SCAN DFPT Γ-point phonons with their ground state (7 atoms, 49 k-points): 7.3 min on 16 vCPUs (AMD EPYC).", "pydefect, finite-size charge corrections, 21 runs: 2 to 3 s each on 4 vCPUs, summing to 59 s.", "Its runs, timed or not, include those on the perfect crystal, and any on an element, but not those behind its hull of competing phases."]}}